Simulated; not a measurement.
{"formula": "Cs2KMoF6", "space_group": "Fm-3m", "property": "lattice thermal conductivity", "of": {"temperature_K": 300}, "method": {"name": "the phonons' Boltzmann equation with three-phonon, four-phonon and isotope scattering but none by spins, and wave-like tunnelling between branches, on forces from r²SCAN+U", "program": "The DFT code, phono3py 4.13 and FourPhonon 1.3, with our own scripts for the force constants", "known_error": "In our tests near 300 K, some in PBEsol, crystals that were too anharmonic for this method or had imaginary modes came out at 0.3 to 4 times the measured value."}, "notes": ["The crystal is taken as perfectly ordered, and any mixing of its elements on one kind of site, as in a solid solution, would usually lower the conductivity, and greatly if their masses differ widely.", "The forces are those of the ferromagnetic state that was calculated, at 0 K. Heat that the spins carry is left out, and so is their scattering of phonons. That scattering would lower the lattice's part, above all where the spins are disordered. In our test at 300 K, MnF₂, MnO and MnTe, and NiO and Fe₂O₃ with a U, came out at 0.7 to 1.4 times their measured conductivities, but Cr₂O₃ at 3.4 times.", "Wavevectors q are in the reciprocal axes of the conventional cell.", "The remaining notes are on the crystal's structure and ground state.", "The gap in r²SCAN+U may be too narrow, but a U on Mo or W can also open a gap in a crystal that is really a metal.", "r²SCAN+U can choose the wrong magnetic order, or give one to a crystal that really has none."], "caution": "Some of these results are doubtful; see the notes after them.", "structure": {"cell": {"a": 9.219}, "sites": [["Cs", "8c", 0.25, 0.25, 0.25], ["K", "4a", 0, 0, 0], ["Mo", "4b", 0.5, 0.5, 0.5], ["F", "24e", 0.2758, 0, 0]], "relaxed_in": "r²SCAN+U (U = 2.7 eV on Mo)", "starting_structure": "a calculated one from the Materials Project"}, "values": {"conductivity_W_per_m_K": null}, "ground_state": {"method": "r²SCAN+U", "program": "dft", "energy_above_hull_meV_per_atom": 0, "magnetic_order": "ferromagnetic", "kind_of_order_is_decided_in_this_method": false}, "notes_on_the_results": {"notes": ["The conductivity isn't settled, since at 300 K the calculated widths of its phonons are on average 23.8% of their frequencies, counting none as over 100%, and we trust this perturbation theory only up to 8%. Without four-phonon scattering, whose calculated rates are unsure once they are so high, the mean width would be 2.4%. The fitted force constants give no imaginary phonon.", "The solution itself came to 0.68 W/(m K), as a mean over directions. That and the figures below may be far off, and count as no values. In our tests, crystals that were too anharmonic mostly came out at 0.4 to 0.9 times their measured conductivities, but CuI at 4 times. The force constants were fitted to the forces in 52 randomly displaced supercells, with Born charges found by perturbation theory with PBEsol+U, on the crystal as relaxed in that, with a U of 4.38 eV on Mo.", "The heat capacity is 1.91 MJ/(m³ K). In displacements as large as classical thermal motion's, the cubic forces are 24% of the harmonic ones. The strongest bonds set that figure, which says little of a loosely held atom. Over all the modes, most of which carry little heat, the phonons' widths are on average 23.8% of their frequencies, and would be 2.4% without four-phonon scattering. Four-phonon collisions make 43% of the scattering of those that carry the heat.", "Half of the heat is carried by phonons below 31 cm⁻¹, and nine tenths below 183, in a spectrum that reaches 523 and whose widest gap runs from 252 to 442. Half is carried by free paths of over 7.4 nm, in modes that hold 0.78% of the heat capacity. Half is carried by phonons that are faster than 1.8 km/s, and half by those that live longer than 4.5 ps. These medians follow whichever modes still carry the heat, so more scattering can raise them.", "By frequency, in steps of 25 cm⁻¹ from zero, the shares of the heat are 31, 42, 5, 9, 1, 0, 1, 3, 2 and 3%, with 2% above 250. By branch, counted from the lowest at each wavevector, the first 6 carry 27, 28, 18, 0, 0 and 0%, and the other 24 together 26%.", "These are the 8 modes with the largest shares of the heat on this mesh of 729 wavevectors, each with its number of equivalent wavevectors, its frequency, speed and lifetime, and their joint share: branch 3 at q = (1/9, 1/9, 1/9), ×8, 24 cm⁻¹, 3.3 km/s, 8.3 ps, 9.1%; branch 3 at q = (2/9, 0, 0), ×6, 32 cm⁻¹, 3.4 km/s, 9.7 ps, 7.8%; branch 2 at q = (1/9, 1/9, 1/9), ×8, 16 cm⁻¹, 2.2 km/s, 14 ps, 6.9%; branch 1 at q = (1/9, 1/9, 1/9), ×8, 16 cm⁻¹, 2.2 km/s, 14 ps, 6.9%; branch 2 at q = (1/3, 1/9, 1/9), ×24, 26 cm⁻¹, 2.0 km/s, 5.2 ps, 4.5%; branch 2 at q = (2/9, 2/9, 0), ×12, 28 cm⁻¹, 2.0 km/s, 9.2 ps, 4.1%; branch 1 at q = (1/3, 1/9, 1/9), ×24, 25 cm⁻¹, 1.8 km/s, 5.5 ps, 3.9%; branch 1 at q = (1/3, 1/3, 1/9), ×24, 31 cm⁻¹, 1.8 km/s, 4.3 ps, 2.5%. The modes nearest Γ also stand for the longer waves that the mesh misses, so their shares, and those of the lowest frequencies, depend on the mesh. The four-phonon rates are sampled at random, so the lifetime and share of a mode that is scattered mostly that way can be far off.", "It would be 186% higher without four-phonon scattering, the same with one isotope of each element, and the same by relaxation times. The rise without four-phonon scattering is more than those collisions' share suggests, partly since it rests on modes with little other scattering, which are sampled coarsely. Tunnelling between modes gives 38% of it, or 0.26 W/(m K), which is left out of the shares of the heat above. Our own correction for the longest sound waves, which phono3py's mesh samples poorly, gives 10% of the conductivity. In grains of 100 nm, whose walls scatter every phonon, it is 0.63 W/(m K), or 93% as much. That includes 0.26 W/(m K) of tunnelling, which was calculated again with the walls' scattering added to the modes' widths. Of the heat in those grains, tunnelling aside, half is carried below 34 cm⁻¹ and nine tenths below 187, and the lowest three branches carry 69%. Tunnelling isn't calculated again for the mean values without four-phonon scattering and with one isotope of each element, but is held at 0.26 W/(m K).", "By the fitted force constants, the lowest optical mode at Γ is 41 cm⁻¹, with 100% of its kinetic energy on F; and the lowest mode of the waves that double the cell, at X, is 46 cm⁻¹, moving the atoms mostly along the wavevector, with 100% of its kinetic energy on Cs. A mode can be low because its atoms are heavy, so these shares needn't show which atom is held most loosely.", "At 300 K its phonons are strongly damped. Heat then also shifts their frequencies, which is left out, and can change the value by a third or more.", "A separate calculation of its harmonic spectrum, by frozen waves, found no imaginary mode at its own wavevectors.", "The remaining notes are on the crystal's structure and ground state.", "The magnetic order is undecided, since the lowest states are too close to rank with confidence.", "The gap depends on the order: in r²SCAN+U and on the same k-points, another state, with opposed spins and no net moment, has a gap that is 0.09 eV wider."]}, "run_times": {"this_property": ["Drawing of randomly displaced supercells: 1 s on 4 vCPUs (Intel Xeon).", "r²SCAN+U single point, 50 runs (spin-polarised): from 9 s (50 atoms, 4 k-points) to 26 s (50 atoms, 2×2×2 k-mesh) on 16 vCPUs (AMD EPYC), summing to 12 min.", "r²SCAN+U single point, 6 runs (40 atoms, 4 k-points, spin-polarised): 32 to 34 s each on 4 vCPUs (AMD EPYC), summing to 3.3 min.", "PBEsol+U single point, 2 runs (10 atoms, spin-polarised): 8 s (6×6×6 k-mesh) and 9 s (4×4×4 k-mesh) on 4 vCPUs (AMD EPYC).", "PBEsol+U relaxation (10 atoms, 4×4×4 k-mesh, spin-polarised, 5 steps): 12 s on 4 vCPUs (AMD EPYC).", "PBEsol+U single point with band energies, 2 runs (10 atoms, 6×6×6 k-mesh, spin-polarised): 12 s (bands at 32 k-points) and 13 s (bands at 11 k-points) on 4 vCPUs (AMD EPYC).", "PBEsol+U DFPT permittivity and Born charges with their ground state (10 atoms, 4×4×4 k-mesh, further k-points of its own for the field's response, spin-polarised): 30 s on 4 vCPUs (AMD EPYC).", "phono3py and FourPhonon, phonon Boltzmann transport with three-phonon scattering and randomly sampled four-phonon processes, after a fit of force constants to given forces (10 atoms, 729 three-phonon q-points): 66 s on 16 vCPUs (AMD EPYC).", "Together these used 3.9 vCPU-hours."]}}